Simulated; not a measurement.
{"step": "IrO(CH2CHCH2)* → Ir(CH2CHCH2)* + O*", "face": "Ir(100)", "about": "Part of a network of reactions for the thermal atomic layer deposition of Ir on itself. The slab was cut from the crystal at rev-vdW-DF2's lattice (a = 3.859 Å), and is 7.7 Å thick, with its lowest 60% of atoms held. In rev-vdW-DF2 its surface energy is 22% above that of the lowest face that was tried, (111). In rev-vdW-DF2's tests of this slab with Cl, CO and an adatom, a finer k-mesh than the energies' moved an energy of adsorption by up to 0.009 eV (0.5%), a wider cell (where the site was the same) by 0.02 eV (0.9%), and more held layers by 0.06 eV (3.3%), where the percentages are of those energies' mean size. This face is as it was cut. A real clean Ir(100) takes on a denser, nearly hexagonal top layer, which many adsorbates undo, and which wasn't calculated.", "method": "Plane-wave PAW DFT in our DFT code. rev-vdW-DF2 made the structures and vibrations, from starts that learned potentials proposed, and r²SCAN+rVV10, optB88-vdW and RPBE are single points on those structures. optB88-vdW is close kin to rev-vdW-DF2, so their agreement shows little, and RPBE has no dispersion, so it binds large fragments too weakly. A star marks what is adsorbed. Each fragment is alone in its cell on a clean face, where a film that grows is crowded and rough. Energies are electronic, with no zero-point energy unless they say so. The slab is Ir80, with its lowest 48 atoms held, in a cell of 1.19 nm² by 25 Å, with a dipole correction. Its k-mesh is 2×2 shifted for structures and 3×3 shifted for energies, which are extrapolated from a Gaussian smearing of 0.2 eV. Each energy had a search for lower electronic states. rev-vdW-DF2's also tested for a magnet, and the other methods have spin only where it found one. Wavenumbers are with the slab held still, so by the reduced mass the stretch of a bond to one of its atoms is too low, by up to about half where that atom is much the lighter. Reactants and products are each at their lowest found, and apart, from runs that aren't among those timed here. Atoms count as bonded within 1.22 times the sum of their covalent radii plus 0.1 Å, and hollows of different stacking aren't told apart.", "search": "The learned potential PET-MAD began 18 scans and 40 guesses with the bonds half made, and refined the lowest, which it also tried at 24 other places. Another learned potential climbed from 32 copies of the lowest tops. DFT tried 4 of the lowest paths, and a lower one may exist. Moves between sites and conformers are taken to be faster than the step. One calculator jumped between all these structures, which is the likely cause of any warning on its trajectory's energy.", "known_errors": ["Against 15 barriers of small molecules on Ru, Rh, Ir and NiAl, derived from measurements (three are those of functionals that match molecular beams, one of them RPBE), the mean absolute error was 0.41 eV (46% of the mean size) in rev-vdW-DF2, 0.50 (55%) in r²SCAN+rVV10, 0.35 (39%) in optB88-vdW and 0.16 (18%) in RPBE. On average rev-vdW-DF2 put the 7 from the gas 0.56 eV (77%) too low, the 5 splittings on the surface 0.29 eV (31%) too low and the 3 recombinations 0.28 eV (22%) too high. In rev-vdW-DF2, 29 differences between them of over 0.2 eV (0.87 on average) were 58% off, and 86% had the right sign. So rev-vdW-DF2 missed our pass mark (0.2 eV and 25%, with differences under 50% off and 85% right in sign). RPBE met it. Trends between faces are barely tested. No measured case had a halogen, a precursor or a large ligand, or was on Mo or a silicide.", "In all 26 whole reactions that were checked against tabulated enthalpies (of metal halides, carbonyls and RuO₄), all four methods put the way from the gaseous precursor to the film too far uphill, by a mean 1.6 to 1.9 eV a molecule (47% to 57% of the mean size). Their spread doesn't show this error, and how it's shared among the steps is unknown.", "A random 162 steps were searched again on PET-MAD alone, about three times as hard and from another seed. In rev-vdW-DF2 its top was over 0.1 eV lower (about 14% of a typical barrier) in 24, and that much higher in 11. Only 10 of the lower ones were converged saddles that lead to the products, and those were at most 0.5 eV lower.", "As a test of the program alone, VASP made r²SCAN+rVV10 single points on the same structures for 1099 steps of smaller fragments without spin. Its barriers differed from our DFT code's by a mean 0.004 eV (0.6% of their mean size), and by at most 0.03."], "outcome": "The top is a saddle that was converged on DFT's forces, with a negative curvature along its mode. DFT relaxations from its two sides gave the structures before and after it. Those could stop at 0.05 eV/Å, so either may be a shelf and no true minimum.", "top_above_the_reactants_eV": {"rev-vdW-DF2": 0.71, "r²SCAN+rVV10": 0.72, "optB88-vdW": 0.68, "RPBE": 0.61, "range": "0.11 eV, 16% of their mean size (0.04 eV without RPBE)"}, "reaction_energy_eV": {"rev-vdW-DF2": -0.09, "r²SCAN+rVV10": -0.14, "optB88-vdW": -0.12, "RPBE": -0.07, "range": "0.07 eV, 67% of their mean size (0.05 eV without RPBE)", "signs": "agree"}, "rates": {"about": "By transition-state theory, at kT/h over the highest in free energy of the top and the two sides, with no tunnelling, diffusion or count of equivalent paths. Where two fragments meet, a constant is per site, and is to be multiplied by both coverages. The adsorbate's atoms vibrate harmonically on a rigid slab, with imaginary modes and those under 50 cm⁻¹ raised to that, which understates the entropy of what is loosely bound.", "°C": [200, 300, 400], "forward": {"rev-vdW-DF2_zero_point_change_to_the_top_eV": 0.0, "rev-vdW-DF2_prefactor_over_the_top_at_300_°C_per_s": "6.0e+12", "log10_rate_constant_per_s": {"rev-vdW-DF2": [5.1, 6.5, 7.5], "r²SCAN+rVV10": [5.1, 6.4, 7.4], "optB88-vdW": [5.4, 6.7, 7.7], "RPBE": [6.2, 7.4, 8.2], "range": [1.1, 1.0, 0.8], "range_without_RPBE": [0.3, 0.3, 0.3]}}, "backward": {"rev-vdW-DF2_zero_point_change_to_the_top_eV": 0.01, "rev-vdW-DF2_prefactor_over_the_top_at_300_°C_per_s": "1.3e+13", "log10_rate_constant_per_s": {"rev-vdW-DF2": [4.4, 5.9, 7.0], "r²SCAN+rVV10": [3.9, 5.5, 6.7], "optB88-vdW": [4.5, 6.0, 7.1], "RPBE": [5.7, 7.0, 8.0], "range": [1.8, 1.5, 1.3], "range_without_RPBE": [0.6, 0.5, 0.4]}}}, "in_rev-vdW-DF2": {"apart": {"IrO(CH2CHCH2)*": "Ir to 4 Ir; C to 1 Ir (×2); O to 1 Ir", "Ir(CH2CHCH2)*": "Ir to 4 Ir; C to 1 Ir (×2)", "O*": "O to 2 Ir"}, "along_the_path": {"before": {"eV_against_the_top_on_the_structures_mesh": -0.59, "parting_Ir1–O10_Å": 1.91, "bonded": "Ir to 4 Ir; C to 1 Ir; O to 1 Ir"}, "top": {"eV_against_the_top_on_the_structures_mesh": 0.0, "parting_Ir1–O10_Å": 2.29, "bonded": "Ir to 4 Ir; C to 1 Ir; O to 1 Ir"}, "after": {"eV_against_the_top_on_the_structures_mesh": -0.51, "parting_Ir1–O10_Å": 3.19, "bonded": "Ir to 4 Ir; C to 1 Ir; O to 2 Ir"}}, "at_the_top": {"bonds_to_the_slab_Å": {"Ir1–Ir(s)": [2.48, 2.51, 2.7, 2.73], "C7–Ir(s)": [2.16], "O10–Ir(s)": [1.93]}, "own_bonds_Å": {"Ir1–C2": 2.12, "Ir1–C5": 2.13, "C2–C5": 1.44, "C5–C7": 1.48, "Ir1–O10": 2.29}, "bader_charge_e": -0.55, "bader_charges_e": {"Ir1": 0.3, "C2": -0.13, "C5": -0.08, "C7": -0.1, "O10": -0.77}, "work_function_eV": {"clean": 5.81, "with_it": 5.1}, "d_band_centre_of_the_bonded_atoms_when_clean_eV": -2.02, "largest_move_of_a_slab_atom_Å": 0.22, "wavenumbers_cm-1": "244i 62 88 93 135 138 174 194 375 423 460 521 556 690 730 871 924 939 967 1033 1156 1182 1345 1392 1436 2926 2987 3008 3019 3092", "structure_Å": "Ir1 0.00 0.00 1.73; C2 0.73 -0.35 3.69; H3 1.69 0.15 3.82; H4 -0.01 -0.13 4.47; C5 0.66 -1.59 2.98; H6 -0.19 -2.25 3.18; C7 1.80 -2.21 2.28; H8 2.77 -1.76 2.53; H9 1.85 -3.31 2.39; O10 -1.00 2.05 1.65; Ir(s) -1.38 -1.66 0.06; Ir(s) -1.55 1.07 0.08; Ir(s) 1.42 -1.73 0.21; Ir(s) 1.47 1.06 0.05"}}, "run_times": ["a search for a fragment's poses with the learned potential PET-MAD (90 atoms): 713 s on 16 vCPUs (AMD EPYC).", "a search for a step's saddles with the learned potential PET-MAD (90 atoms): 1,738 s on 16 vCPUs (AMD EPYC).", "rev-vdW-DF2 search for a saddle and its ends in our DFT code, with the learned potential PET-MAD choosing the steps, 2 runs (90 atoms): 582 to 1,359 s each on 16 vCPUs (AMD EPYC, Intel Xeon).", "rev-vdW-DF2 relaxation of a slab in our DFT code (80 atoms): 58 s on 16 vCPUs (Intel Xeon).", "rev-vdW-DF2 single point on a slab in our DFT code, with a search for lower electronic states, 3 runs (80 to 90 atoms): 29 to 641 s each on 16 vCPUs (AMD EPYC, Intel Xeon).", "r²SCAN+rVV10 single point on a slab in our DFT code, with a search for lower electronic states, 2 runs (80 to 90 atoms): 193 to 434 s each on 16 vCPUs (AMD EPYC, Intel Xeon).", "optB88-vdW single point on a slab in our DFT code, with a search for lower electronic states, 2 runs (80 to 90 atoms): 49 to 70 s each on 16 vCPUs (AMD EPYC).", "RPBE single point on a slab in our DFT code, with a search for lower electronic states, 2 runs (80 to 90 atoms): 56 to 79 s each on 16 vCPUs (AMD EPYC, Intel Xeon).", "searches for saddles and their ends with a learned potential, and not DFT (90 atoms): 13 s on one shared H100.", "rev-vdW-DF2 force constants of an adsorbate by finite differences in our DFT code, 2 runs (90 atoms): 1,318 to 1,572 s each on 16 vCPUs (AMD EPYC)."]}